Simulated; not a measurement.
{"formula": "Ti3Br7Cl", "space_group": "Cm", "property": "effective masses", "method": {"name": "r²SCAN+U+rVV10 without spin–orbit coupling or phonons, as the bare bands' conductivity masses, averaged over each edge's carriers at 300 K", "program": "The DFT code and BoltzTraP2 26.3.1"}, "notes": ["The layers lie in the ab plane.", "A carrier's mass is the harmonic mean over directions.", "The distance to the next band is the least at one k-point, among the states within 0.1 eV of the edge.", "A density-of-states mass is that of one band with both spins which would hold as many carriers.", "The moments are held in their order, which a real crystal may have lost at 300 K. Another order, even of nearly the same energy, can halve or double a heavy mass.", "Values are capped at 50 mₑ. A heavier mass is only rough, and the interpolation's noise can make it far too light.", "These masses can depend strongly on the U, and with the same U two codes differed by a quarter in one of our tests. Real carriers in such a crystal may hop as small polarons, which are left out.", "Coordinates of k are in the reciprocal axes of the conventional cell.", "The remaining notes are on the crystal's structure and ground state.", "In our tests on five chlorides and bromides, the gap in r²SCAN with a U was up to 1.5 eV too narrow.", "r²SCAN+U+rVV10 can choose the wrong magnetic order, or give one to a crystal that really has none.", "With a U, an order of the d orbitals can distort a crystal far more than it really does."], "caution": "Some of these results are doubtful; see the notes after them.", "values": {"electron_mass_mₑ": 3.9, "electron_masses_by_direction_mₑ": {"along a": 1.6, "along b": 8.1, "along c": "over 50"}, "electron_mass_within_layers_mₑ": 2.7, "electron_density_of_states_mass_mₑ": 3.0, "effective_density_of_conduction_states_at_300_K_per_cm3": 1.3e+20, "conduction_bottom_at": "zone-boundary point k = (1, 0, −0.5)", "distance_to_the_next_conduction_band_of_its_spin_eV": 0.08, "distance_to_the_conduction_bottom_of_the_other_spin_eV": 0.73, "hole_mass_mₑ": 1.8, "hole_masses_by_direction_mₑ": {"along a": 0.82, "along b": 2.9, "along c": 14}, "hole_mass_within_layers_mₑ": 1.3, "hole_density_of_states_mass_mₑ": 1.6, "effective_density_of_valence_states_at_300_K_per_cm3": 5.2e+19, "valence_top_at": "zone-boundary point k = (1, 0, 0)", "distance_to_the_next_valence_band_of_its_spin_eV": 0.12, "distance_to_the_valence_top_of_the_other_spin_eV": 1.79}, "structure": {"cell": {"a": 12.793, "b": 7.57, "c": 6.132, "beta": 90.19}, "sites": [["Ti", "2a", 0, 0, 0], ["Ti", "4b", 0.2468, 0.2475, 0.9986], ["Br", "2a", 0.329, 0, 0.7604], ["Br", "2a", 0.6653, 0, 0.2327], ["Br", "2a", 0.8263, 0, 0.7476], ["Br", "4b", 0.0856, 0.2467, 0.7528], ["Br", "4b", 0.4097, 0.2517, 0.2409], ["Cl", "2a", 0.1708, 0, 0.2262]], "relaxed_in": "r²SCAN+U+rVV10 (U = 1.4 eV on Ti)", "starting_structure": "a calculated one from the Alexandria database"}, "ground_state": {"method": "r²SCAN+U+rVV10", "program": "dft", "energy_above_hull_meV_per_atom": 10, "magnetic_order": "ferromagnetic", "kind_of_order_is_decided_in_this_method": false}, "notes_on_the_results": {"notes": ["Electrons, whose edge lies at the zone-boundary point k = (1, 0, −0.5): 1.59 mₑ along a, 8.12 along b and 59 along c, with a harmonic mean of 3.90. Within the layers the mass runs from 1.59 mₑ along a to 8.12 along b, with a harmonic mean of 2.66. Their density-of-states mass, that of one band with both spins which would hold as many carriers as all their valleys do, is 3.04 mₑ. At the edge's own wavevector, the next band of its spin lies 0.18 eV higher. Among the states within 0.1 eV of the edge, that vertical distance falls to about 0.08 eV. The other spin's edge lies about 0.73 eV higher.", "The gap of these bands, 0.60 eV, is well under HSE06's, 1.08, but HSE06 can overstate the gaps of such compounds, so either may be the nearer.", "The remaining notes are on the crystal's structure and ground state.", "The crystal's relaxation began in space group P3m1 with 11 atoms in the primitive cell, and didn't keep that symmetry.", "The magnetic order is undecided, since the lowest states are too close to rank with confidence."], "on_the_method": {"known_error": "We have no test on magnets or on bands as narrow as its electrons', whose masses depend strongly on the functional and the U, and whose real carriers often hop as small polarons."}}, "run_times": {"this_property": ["r²SCAN+U+rVV10 single point with band energies, 5 runs (11 atoms, 120 k-points, spin-polarised): from 12 s (bands at 57 k-points) to 62 s (bands at 320 k-points) on 16 vCPUs, summing to 3.0 min.", "BoltzTraP2, band interpolation and Boltzmann transport (11 atoms, 6 bands, 579 irreducible k-points): 7 s on 4 vCPUs (Intel Xeon).", "Together these used 48 vCPU-minutes."]}}